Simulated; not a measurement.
{"formula": "Fe3Si", "space_group": "Pm-3m", "property": "magnetic ground state among collinear orders", "method": {"name": "r²SCAN", "program": "dft", "known_error": "On metals of V to Ni other than oxides and halides in our tests, it told rightly whether a magnet has a net moment or is an antiferromagnet in 82 of 96, made strong magnets' net moments 14% too large on average, and gave moments to 13 of 22 that have no magnetic order. Its competing phases and elements may have used one too. Put on one zero, their energies agreed within 0.13 meV per atom in nine of ten, but about one magnetic run in fifty ended in another state."}, "notes": ["The moments are spins alone, and a site's is that within a sphere whose radius is about 0.4 of its atom's shortest bond.", "Moments that are too large can reverse the polarisation's sign, as they do in iron.", "r²SCAN puts the magnetic metals Cr, Fe and Co too low in energy beside many of their compounds, so one that has been made can seem unstable, most of all where that element is among its competing phases.", "In our tests r²SCAN made most magnetic metals' net moments too large, a few by over half. A weak moment can be several times too large, and even a large one may not be real."], "caution": "Some of these results are doubtful; see the notes after them.", "values": {"magnetic_order": "ferromagnetic", "kind_of_order_is_decided_in_this_method": true, "net_moment_μB_per_formula_unit": 7.57, "magnetisation_T": 1.9, "site_moments_μB": {"Fe": 2.65, "Si": -0.16}, "spin_polarisation_at_fermi_level_percent": -5, "list_of_orders": [{"order": "parallel spins", "energy_meV_per_magnetic_atom": 0}, {"order": "spins opposed in 1/4 of the Fe–Fe pairs at 2.54 Å and half at 3.60 Å", "energy_meV_per_magnetic_atom": 140}, {"order": "spins opposed in 1/3 of the Fe–Fe pairs at 2.54 Å and 1/3 at 3.60 Å", "energy_meV_per_magnetic_atom": 156}, {"order": "spins opposed in half of the Fe–Fe pairs at 2.54 Å and all at 3.60 Å", "energy_meV_per_magnetic_atom": 238}]}, "measured": ["Measured on Fe3Si (DO3, Fm-3m): ordered moment 2.2 μB (for Fe, Fe [B] site, 8 Fe neighbours).", "Measured on Fe3Si (Fm-3m): ordered moment 1.2 μB (for Fe).", "Measured on Fe3Si (DO3 ordered, Fm-3m): ordered moment 1.35 μB (for Fe, polarized neutron diffraction).", "Measured on Fe3Si (Fm-3m): saturation magnetisation 1.24 T.", "Measured on Fe3Si (DO3, Fm-3m): saturation moment per atom 1.2 μB (extrapolated to 0 K).", "Measured on Fe3Si (Fm-3m): saturation moment per atom 1.2 μB (saturation magnetization).", "Measured on Fe3Si (D0_3, Fm-3m): saturation moment per atom 1.27 μB (6.5 K, bulk, prepared at 800 C)."], "structure": {"cell": {"a": 3.597}, "sites": [["Fe", "3c", 0, 0.5, 0.5], ["Si", "1a", 0, 0, 0]], "relaxed_in": "r²SCAN", "starting_structure": "a calculated one from the Open Quantum Materials Database"}, "ground_state": {"method": "r²SCAN", "program": "dft", "energy_above_hull_meV_per_atom": 14}, "notes_on_the_results": {"notes": ["By their coarse meshes of k-points, the list's energies can be several meV off.", "The polarisation is averaged over about 0.1 eV, and is negative since it favours the minority spin.", "The crystal lies 14 meV per atom above another structure of this formula, one from our own calculations in space group Pm-3n.", "This is the lowest state found from eight collinear starts. The list's distances and energies, per Fe, are from rougher runs with fewer k-points, on the structure relaxed from parallel spins. With the two compared states relaxed and with the full k-points, the best other state lies 131 meV per Fe higher. The list leaves out further states, from +244 up."]}}